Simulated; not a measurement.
{"formula": "PbSe", "space_group": "Fm-3m", "property": "quasiparticle band gap", "method": {"name": "G₀W₀ from r²SCAN, without phonons or spin–orbit coupling, but for the values that name the coupling", "program": "dft", "known_error": "In our tests on nine simple compounds of Tl, Pb or Bi, G₀W₀ from r²SCAN was 0.3 eV too wide on average with spin–orbit coupling."}, "notes": ["For the gap with spin–orbit coupling, each band edge is moved as the coupling moves it in r²SCAN.", "The DFT code gives the quasiparticle levels, and our own scripts extrapolate them in plane waves and k-points and interpolate them onto a denser mesh of k-points."], "structure": {"cell": {"a": 6.14}, "sites": [["Pb", "4a", 0, 0, 0], ["Se", "4b", 0.5, 0.5, 0.5]], "relaxed_in": "r²SCAN+rVV10", "starting_structure": "a measured one from the Crystallography Open Database"}, "values": {"band_gap_eV": 0.87, "gap_type": "direct", "valence_top_at": "L", "conduction_bottom_at": "L", "least_direct_gap_eV": 0.87, "numerical_error_eV": 0.14, "quasiparticle_weight_at_valence_top": 0.76, "quasiparticle_weight_at_conduction_bottom": 0.78, "gap_between_the_same_states_in_r²SCAN_eV": 0.6, "gap_between_the_same_states_with_bare_exchange_eV": 3.8, "band_gap_with_spin_orbit_eV": 0.32, "least_direct_gap_with_spin_orbit_eV": 0.32}, "measured": ["The measured band gap is 0.145 eV, at 4.2 K, by magneto-optical Landau-level spectroscopy, on a film, taken here to be of the form with space group Fm-3m (Krizman et al., arXiv:1810.10490, 2018).", "A measured gap includes the effects of vibrations and of spin–orbit coupling, which usually narrow it, and an optical one is lower again by the exciton's binding. Where the gap is indirect, a value that isn't said to be direct or indirect may be the lowest direct gap.", "Measured: band gap 0.28 eV (cubic, direct).", "Measured: band gap 0.27 eV (powder, diffuse reflectance).", "Measured: band gap 0.27 eV (cubic, 300 K).", "Measured: smallest direct gap 0.29 eV (rocksalt, 300 K).", "Measured: smallest direct gap 0.29 eV (rocksalt, 300 K, direct)."], "ground_state": {"method": "r²SCAN+rVV10", "program": "dft", "energy_above_hull_meV_per_atom": 0, "band_gap_eV": 0.57, "band_gap_with_spin_orbit_eV": 0.0, "magnetic_order": "none"}, "notes_on_the_results": {"notes": ["G₀W₀ starts from r²SCAN without rVV10, whose gap on this structure is 0.60 eV.", "On 343 k-points, with the screening and the empty bands cut off at 100 eV, G₀W₀'s gap is an unconverged 0.67 eV. Extrapolating the mesh, from 128 and 343 points, changes that by +0.04 eV. Extrapolating the basis, by runs with harder PAW files and cutoffs of up to 600 eV on a coarser mesh, changes it by +0.16 eV. The numerical error is about ±0.14 eV, mostly from carrying the basis's effect from the coarser mesh to the edge states.", "With the coupling, r²SCAN's least direct gap is 0.05 eV. Its bands are taken not to be inverted, since the states on the gap's two sides don't exchange their weights on the elements.", "The remaining notes are on the crystal's structure and ground state.", "An estimate puts this formula's other structure higher. It rests on a stored DFT result in the DFT code's r²SCAN+rVV10."]}, "run_times": {"this_property": ["G₀W₀@r²SCAN quasiparticle energies with their ground state, 6 runs (2 atoms): from 2 s (2×2×2 k-mesh, 146 bands, 100 eV screening cutoff) to 3.2 min (2×2×2 k-mesh, 1,951 bands, 600 eV screening cutoff) on 4 vCPUs (Intel Xeon), summing to 6.0 min.", "r²SCAN+rVV10 single point with band energies (2 atoms, 7×7×7 k-mesh, bands at 24 k-points): 2 s on 4 vCPUs (Intel Xeon).", "r²SCAN single point, 2 runs (2 atoms): 1 s (6×6×6 k-mesh) and 2 s (9×9×9 k-mesh) on 4 vCPUs (Intel Xeon).", "r²SCAN single point with band energies, 3 runs (2 atoms): from 2 s (7×7×7 k-mesh, bands at 73 k-points) to 2 s (6×6×6 k-mesh, bands at 6 k-points) on 4 vCPUs (Intel Xeon), summing to 6 s.", "r²SCAN+SOC single point with band energies, 2 runs (2 atoms, 6×6×6 k-mesh): 4 s (bands at 6 k-points) and 10 s (with a search for the band edges) on 4 vCPUs (Intel Xeon).", "Together these used 25 vCPU-minutes."]}}